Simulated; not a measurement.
{"material": "amorphous SiO₂/largely crystalline HfO₂ with an oxide layer of 75% Ta and 25% Y", "family": "dipole layers between amorphous silica and largely crystalline hafnia", "design": {"dopant": "Ta", "codopant": "Y", "share": 25}, "added_cations_1e14_per_cm2": {"Ta": 5.44, "Y": 1.81}, "method": "Learned potentials made this structure. NEP89 quenched the two films, and PET-MAD relaxed them, and then, with every mass set to 25 u, melted the middle of the stack at 5000 K, held it at 3200 K for 4.5 ps, cooled it to 1400 K in 9 ps and then to 100 K, and relaxed it. r²SCAN at 500 eV (PAW, Γ point, dipole correction) then relaxed it for up to 12 steps, towards 0.12 eV/Å. Atoms tagged 0 stayed where the potentials put them, and those tagged 2 moved as one body. The undoped stacks' and crystalline oxides' values were calculated beforehand in the DFT code, with the same PAW files. A threshold shift is the vacuum step of a blank, which is the same stack with a layer of HfO₂, less this stack's.", "check_against_measurements": "This method missed its check: for six elements, differences between mean shifts were 0.32 V off, where 0.25 was allowed and predicting no change gives 0.44. That supports a large change's direction, and not its size. The other quantities are unchecked. Measured with Y alone, in other stacks: −0.14 V for 0.1 nm of its oxide, and −0.22 V for 0.7 nm (Zheng et al., IEEE Transactions on Electron Devices, 2022).", "limits": "There is no silicon channel, gate metal or fixed charge, and the layer was put at the interface by hand. The potentials have no explicit long-range electrostatics. PET-MAD's energies favour large dipoles more than r²SCAN's do, so it probably exaggerates differences between layers. The slab's free faces can set its gap. The melt's height is fixed by an assumed volume for each oxide, which the added thickness mostly repeats.", "note": "This is one small glass. Its step scatters from glass to glass by 0.6 to 1.2 V, depending on the layer, so only the mean of many is a prediction. A state's shares are as the DFT code divides it among the atoms, and another division would give other shares.", "zero_of_the_shifts": "The blank only adds HfO₂ to HfO₂, which should shift nothing, yet its vacuum step lies 0.26 ± 0.05 V from that of the stack with no layer, for an unknown cause. So the zero of these shifts is unsure by about that much, and those from the blank were mostly more negative than the measured ones. This layer's mean shift is negative from the blank and positive from the stack with no layer, so the calculation doesn't show which way it moves a threshold.", "threshold_shift_of_all_cells_V": {"mean": -0.207, "standard_error": 0.069, "cells": 126, "mean_from_the_stack_with_no_layer": 0.056}, "r2SCAN": {"vacuum_step_hafnia_less_silica_eV": -0.538, "slab_gap_eV": 3.567, "highest_filled_state_shares": {"O": 0.96, "Si": 0.0, "Hf": 0.04, "Ta": 0.0, "Y": 0.0}, "lowest_empty_state_shares": {"O": 0.37, "Si": 0.0, "Hf": 0.12, "Ta": 0.5, "Y": 0.01}, "threshold_shift_V": -1.107, "largest_force_left_eV_per_angstrom": 0.072, "dopants": {"Ta": {"effective_coordination_number": 4.6, "oxygen_bond_angstrom": 1.909, "share_of_its_oxygens_on_Si": 0.19, "share_of_its_oxygens_on_Hf": 0.65}, "Y": {"effective_coordination_number": 6.39, "oxygen_bond_angstrom": 2.313, "share_of_its_oxygens_on_Si": 0.08, "share_of_its_oxygens_on_Hf": 0.92}}, "Si_O_Si_bridges": 44, "oxygens_on_one_Si": 8, "O_O_bonds": 0}, "structure_from_the_learned_potentials": {"cell_angstrom": [10.5, 10.5, 30.0], "elements": "O O O O O O Si Si Si O O O Si O Si Si Si Si O O O O O Si O O O Si O O Si O O O Si O O O Si O O Si O O O O O Si Si O Si O O O O O Si O O Si O Si O Si Si Si O O Si O O O O Hf Hf O Hf Hf O O Hf O O O Hf O O O O O O O Hf O Hf O O O O O Hf Hf O O O Hf Hf Hf O Hf O Hf O O O Hf O Hf O O O O O Hf O O O O O Hf O O Hf O Hf O O O Hf O O Hf Hf O O O O Ta O O Ta Ta Ta O Y O O O O Ta O O O O O O O O Y Ta", "tags": "11001100000011010001100001110101101101101100000100001011100001010101011112222112122221212122212121222122211211112112121221211112221211111111221211111111111111111111111111", "positions_angstrom": [[0.283, 5.42, 12.675], [3.675, 8.137, 10.267], [2.245, 6.961, 6.173], [9.739, 0.756, 5.386], [2.821, 9.714, 12.07], [6.261, 10.329, 10.725], [4.377, 3.445, 6.954], [8.325, 4.834, 6.734], [2.793, 5.748, 7.101], [3.972, 4.904, 6.322], [1.731, 2.239, 9.024], [9.006, 8.667, 5.714], [7.07, 0.419, 12.001], [10.082, 7.048, 15.247], [6.05, 4.673, 8.962], [10.041, 0.509, 12.362], [5.438, 9.182, 6.79], [8.047, 7.608, 6.511], [8.058, 1.578, 7.157], [2.508, 2.476, 11.521], [1.191, 9.416, 10.05], [2.16, 9.079, 7.923], [0.265, 2.458, 6.963], [9.608, 6.411, 8.745], [4.755, 3.789, 8.514], [6.956, 3.872, 10.01], [3.979, 5.926, 11.376], [1.994, 9.299, 13.386], [3.973, 8.956, 6.115], [8.588, 4.219, 12.004], [6.451, 1.424, 7.034], [8.629, 10.375, 11.925], [1.817, 2.406, 14.063], [10.213, 9.863, 7.593], [9.939, 4.887, 11.408], [0.356, 3.815, 10.608], [1.187, 9.284, 5.516], [5.625, 6.147, 9.498], [3.064, 2.673, 13.028], [9.506, 5.06, 7.847], [9.524, 6.039, 10.32], [4.608, 5.205, 12.705], [5.422, 9.258, 8.433], [1.712, 4.614, 7.573], [3.032, 2.526, 6.84], [6.487, 8.022, 6.384], [5.645, 2.652, 6.322], [4.118, 6.653, 9.875], [9.346, 2.083, 6.296], [3.34, 6.514, 8.413], [2.411, 8.58, 6.387], [6.914, 4.845, 7.581], [6.375, 10.45, 13.36], [8.411, 7.38, 8.12], [0.536, 10.03, 13.206], [0.245, 1.258, 11.114], [1.215, 2.444, 10.556], [0.404, 7.352, 8.516], [8.251, 6.157, 5.797], [1.647, 2.975, 7.595], [6.047, 0.08, 6.231], [2.811, 9.485, 10.463], [5.942, 1.275, 8.567], [7.148, 3.61, 11.59], [10.173, 9.781, 5.972], [5.328, 0.036, 9.427], [8.738, 3.546, 5.813], [3.752, 0.172, 9.849], [0.667, 8.96, 8.537], [7.118, 2.042, 11.901], [1.77, 7.709, 13.544], [4.254, 1.7, 13.408], [9.12, 2.297, 16.301], [1.925, 4.534, 23.082], [8.922, 4.528, 23.088], [0.174, 0.393, 22.79], [0.179, 7.118, 24.183], [7.449, 7.682, 20.452], [7.652, 0.301, 17.988], [7.177, 5.643, 22.803], [10.258, 7.844, 17.184], [7.177, 0.394, 22.797], [5.428, 5.974, 24.614], [0.158, 3.114, 22.599], [3.675, 1.865, 24.183], [8.943, 4.413, 20.995], [1.924, 0.725, 24.6], [0.693, 7.159, 19.187], [5.422, 3.162, 24.567], [10.193, 5.645, 17.391], [1.934, 8.418, 24.546], [3.693, 8.367, 22.594], [0.17, 1.866, 24.182], [0.697, 0.812, 16.137], [3.684, 7.12, 24.182], [7.889, 1.75, 20.278], [8.929, 8.415, 24.56], [4.597, 6.047, 17.372], [1.93, 5.978, 24.606], [1.917, 3.164, 24.549], [5.429, 9.779, 23.078], [9.624, 5.635, 19.505], [8.925, 0.72, 24.608], [3.678, 0.394, 22.788], [5.434, 8.416, 24.558], [6.827, 0.232, 19.831], [5.222, 5.53, 19.404], [5.428, 4.529, 23.091], [3.544, 9.375, 18.957], [4.506, 2.58, 17.643], [4.237, 1.078, 16.306], [7.294, 3.58, 20.295], [5.42, 0.719, 24.606], [7.278, 5.833, 19.561], [1.977, 9.441, 20.944], [7.173, 1.866, 24.19], [5.187, 9.872, 20.973], [8.924, 9.779, 23.081], [1.73, 8.028, 16.866], [8.932, 5.972, 24.612], [3.683, 3.115, 22.602], [2.168, 1.952, 20.815], [3.681, 5.642, 22.798], [3.524, 0.546, 20.198], [8.978, 9.313, 16.429], [0.882, 4.536, 19.679], [5.914, 3.762, 18.551], [8.916, 3.163, 24.566], [7.171, 3.112, 22.605], [1.927, 9.783, 23.075], [9.306, 7.042, 20.946], [0.175, 5.64, 22.797], [3.744, 8.095, 20.507], [0.054, 1.982, 18.68], [0.03, 8.649, 20.351], [8.729, 7.686, 18.54], [8.627, 9.548, 20.736], [6.79, 7.105, 16.436], [4.82, 0.199, 14.594], [5.474, 4.326, 20.979], [0.173, 8.365, 22.597], [7.181, 7.119, 24.189], [9.583, 0.61, 17.562], [7.183, 8.364, 22.6], [5.962, 4.39, 12.357], [6.487, 8.784, 18.918], [9.665, 1.654, 13.503], [0.188, 2.217, 14.936], [10.419, 4.101, 15.199], [5.174, 1.361, 19.311], [0.914, 6.204, 14.329], [5.637, 5.525, 15.852], [9.009, 4.232, 16.66], [5.485, 7.146, 20.737], [2.511, 10.062, 17.03], [0.21, 9.688, 18.479], [2.748, 1.341, 18.432], [7.481, 4.764, 15.808], [2.956, 9.789, 14.635], [7.18, 8.807, 17.094], [2.96, 3.792, 18.216], [3.43, 4.229, 13.205], [5.943, 9.62, 16.003], [8.617, 3.958, 18.454], [5.028, 6.028, 14.095], [2.127, 5.569, 15.528], [3.327, 6.359, 19.683], [5.005, 3.785, 16.022], [2.26, 5.966, 17.746], [1.563, 2.821, 19.31]]}, "structure_after_r2SCAN": {"cell_angstrom": [10.5, 10.5, 30.0], "elements": "O O O O O O Si Si Si O O O Si O Si Si Si Si O O O O O Si O O O Si O O Si O O O Si O O O Si O O Si O O O O O Si Si O Si O O O O O Si O O Si O Si O Si Si Si O O Si O O O O Hf Hf O Hf Hf O O Hf O O O Hf O O O O O O O Hf O Hf O O O O O Hf Hf O O O Hf Hf Hf O Hf O Hf O O O Hf O Hf O O O O O Hf O O O O O Hf O O Hf O Hf O O O Hf O O Hf Hf O O O O Ta O O Ta Ta Ta O Y O O O O Ta O O O O O O O O Y Ta", "tags": "11001100000011010001100001110101101101101100000100001011100001010101011112222112122221212122212121222122211211112112121221211112221211111111221211111111111111111111111111", "positions_angstrom": [[0.198, 5.356, 12.534], [3.722, 8.2, 10.23], [2.245, 6.961, 6.173], [9.739, 0.756, 5.386], [2.768, 9.764, 12.019], [6.077, 10.376, 10.772], [4.377, 3.445, 6.954], [8.325, 4.834, 6.734], [2.793, 5.748, 7.101], [3.972, 4.904, 6.322], [1.731, 2.239, 9.024], [9.006, 8.667, 5.714], [6.835, 0.491, 12.062], [9.669, 7.286, 14.903], [6.05, 4.673, 8.962], [9.819, 0.587, 12.158], [5.438, 9.182, 6.79], [8.047, 7.608, 6.511], [8.058, 1.578, 7.157], [2.049, 2.458, 11.61], [1.175, 9.401, 10.039], [2.16, 9.079, 7.923], [0.265, 2.458, 6.963], [9.608, 6.411, 8.745], [4.755, 3.789, 8.514], [6.904, 3.861, 10.03], [3.799, 5.92, 11.223], [1.754, 9.374, 13.216], [3.973, 8.956, 6.115], [8.398, 4.314, 12.046], [6.451, 1.424, 7.034], [8.376, 10.427, 11.952], [1.588, 2.645, 14.194], [10.213, 9.863, 7.593], [9.753, 4.859, 11.338], [0.036, 3.752, 10.449], [1.187, 9.284, 5.516], [5.627, 6.156, 9.491], [2.736, 2.801, 13.031], [9.506, 5.06, 7.847], [9.408, 6.074, 10.304], [4.369, 5.276, 12.595], [5.422, 9.258, 8.433], [1.712, 4.614, 7.573], [3.032, 2.526, 6.84], [6.487, 8.022, 6.384], [5.645, 2.652, 6.322], [4.121, 6.7, 9.827], [9.346, 2.083, 6.296], [3.34, 6.514, 8.413], [2.411, 8.58, 6.387], [6.914, 4.845, 7.581], [6.11, 10.551, 13.41], [8.411, 7.38, 8.12], [0.339, 10.135, 12.97], [-0.069, 1.177, 10.779], [0.946, 2.412, 10.45], [0.404, 7.352, 8.516], [8.251, 6.157, 5.797], [1.647, 2.975, 7.595], [6.047, 0.08, 6.231], [2.797, 9.511, 10.416], [5.942, 1.275, 8.567], [6.97, 3.671, 11.634], [10.173, 9.781, 5.972], [5.264, 0.055, 9.405], [8.738, 3.546, 5.813], [3.673, 0.216, 9.749], [0.667, 8.96, 8.537], [6.909, 2.114, 11.974], [1.488, 7.792, 13.309], [3.962, 1.835, 13.283], [8.579, 2.53, 15.92], [1.223, 4.911, 22.793], [8.22, 4.905, 22.8], [-0.529, 0.77, 22.502], [-0.524, 7.495, 23.895], [6.775, 7.99, 20.281], [7.048, 0.53, 17.725], [6.474, 6.02, 22.515], [9.675, 8.116, 16.852], [6.474, 0.771, 22.509], [4.726, 6.351, 24.326], [-0.544, 3.492, 22.311], [2.972, 2.242, 23.894], [8.261, 4.757, 20.706], [1.221, 1.102, 24.312], [0.035, 7.479, 18.912], [4.72, 3.539, 24.279], [9.532, 5.967, 17.093], [1.231, 8.795, 24.258], [2.99, 8.744, 22.306], [-0.532, 2.243, 23.894], [0.142, 0.982, 15.876], [2.981, 7.497, 23.894], [7.245, 2.072, 19.967], [8.227, 8.792, 24.272], [3.996, 6.344, 17.127], [1.227, 6.355, 24.318], [1.215, 3.542, 24.261], [4.727, 10.157, 22.79], [8.94, 5.967, 19.206], [8.223, 1.097, 24.319], [2.976, 0.771, 22.5], [4.731, 8.793, 24.269], [6.19, 0.541, 19.556], [4.588, 5.88, 19.149], [4.726, 4.906, 22.802], [2.93, 9.694, 18.698], [3.898, 2.88, 17.391], [3.808, 1.306, 16.118], [6.625, 3.894, 20.025], [4.718, 1.096, 24.317], [6.63, 6.177, 19.295], [1.307, 9.795, 20.648], [6.47, 2.243, 23.902], [4.512, 10.218, 20.698], [8.222, 10.156, 22.792], [1.13, 8.319, 16.626], [8.229, 6.349, 24.323], [2.98, 3.492, 22.313], [1.468, 2.272, 20.51], [2.978, 6.019, 22.51], [2.855, 0.883, 19.924], [8.374, 9.564, 16.13], [0.235, 4.871, 19.338], [5.284, 4.107, 18.279], [8.214, 3.54, 24.277], [6.468, 3.49, 22.316], [1.225, 10.161, 22.786], [8.649, 7.366, 20.663], [-0.527, 6.018, 22.509], [3.088, 8.431, 20.256], [-0.564, 2.35, 18.241], [-0.646, 8.979, 20.054], [8.13, 8.022, 18.255], [7.938, 9.876, 20.47], [6.331, 7.243, 16.318], [4.43, 0.327, 14.485], [4.797, 4.651, 20.696], [-0.53, 8.742, 22.309], [6.479, 7.497, 23.901], [8.965, 0.873, 17.232], [6.48, 8.741, 22.311], [5.748, 4.472, 12.32], [5.854, 9.052, 18.729], [9.576, 1.888, 13.149], [-0.192, 2.469, 14.736], [10.003, 4.356, 15.042], [4.537, 1.704, 19.069], [0.547, 6.354, 14.147], [5.111, 5.753, 15.686], [8.449, 4.456, 16.386], [4.811, 7.465, 20.522], [1.994, 10.321, 16.777], [-0.446, 10.006, 18.225], [2.117, 1.65, 18.139], [6.932, 4.935, 15.501], [2.575, 9.909, 14.525], [6.648, 8.978, 16.955], [2.334, 4.093, 17.937], [3.155, 4.344, 13.059], [5.284, 9.646, 15.909], [7.961, 4.255, 18.157], [4.663, 6.251, 13.892], [1.726, 5.795, 15.389], [2.688, 6.691, 19.44], [4.432, 4.031, 15.77], [1.624, 6.26, 17.574], [0.916, 3.147, 18.99]]}, "run_times": ["melt and quench of 2 cells with the learned potential PET-MAD, 64 runs (170 atoms): 2,291 to 6,774 s each on 4 vCPUs (AMD EPYC, Intel Xeon).", "r²SCAN relaxation, 128 runs (170 atoms): 118 to 1,296 s each on 16 vCPUs (AMD EPYC, Intel Xeon).", "HSE06 single point, 4 runs (170 atoms): 442 to 1,157 s each on 16 vCPUs (AMD EPYC)."]}